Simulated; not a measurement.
{"formula": "Ba3Bi2", "space_group": "P-3m1", "property": "lattice thermal conductivity", "of": {"temperature_K": 300}, "method": {"name": "the phonons' Boltzmann equation with three-phonon, four-phonon and isotope scattering, and wave-like tunnelling between branches, on forces from r²SCAN+rVV10", "program": "The DFT code, phono3py 4.13 and FourPhonon 1.3, with our own scripts for the force constants", "known_error": "In our test of r²SCAN near 300 K on 44 crystals that are bonded in three dimensions, it lay typically 13% above single crystals' measured values and 50% above polycrystals', and one in ten was off by a factor of 2."}, "notes": ["The conductivity is a mean over directions, for the perfect lattice as it is at 0 K, whether or not that survives to this temperature.", "The force constants were fitted to the forces in 114 randomly displaced supercells, with Born charges found by perturbation theory with r²SCAN.", "The strongest bonds set the cubic forces' share, which says little of a loosely held atom.", "The carriers' medians are weighted by the heat that each mode carries, and that of the free path needn't be the product of the other two. These medians follow whichever modes still carry the heat, so more scattering can raise them.", "Branches are counted from the lowest at each wavevector.", "The phonons' mesh has 2,475 wavevectors, and a listed mode's share of the heat is that of all its equivalent wavevectors together. The modes nearest Γ also stand for the longer waves that the mesh misses, so their shares, and those of the lowest frequencies, depend on the mesh.", "Tunnelling between branches is in the conductivity, and is left out of the shares of the heat and of the medians.", "An element's sites are numbered in the order in which the structure lists them.", "Wavevectors q are in the reciprocal axes of the conventional cell.", "The vibrations are calculated without spin–orbit coupling, which can shift them with such heavy atoms.", "The remaining notes are on the crystal's structure and ground state.", "The ground state's two gaps alone don't show whether spin–orbit coupling has inverted the bands.", "Without spin–orbit coupling, the gap in r²SCAN+rVV10 of a compound of Pb, Bi or Po can be far wider than the real one, as it is in PbTe and Bi₂Te₃.", "With spin–orbit coupling a gap in r²SCAN+rVV10 is usually too narrow, unless the bands are inverted, so it needn't be nearer the real one than the gap without."], "values": {"conductivity_W_per_m_K": 0.91, "conductivity_by_axis_W_per_m_K": {"a": 0.9, "b": 0.9, "c": 0.94}, "isotopically_pure_conductivity_W_per_m_K": 0.91, "conductivity_in_100_nm_grains_W_per_m_K": 0.68, "frequency_below_which_heat_is_carried_in_100_nm_grains_cm-1": {"50%": 32, "90%": 68}, "percent_of_heat_by_the_lowest_three_branches_in_100_nm_grains": 65, "lattice_thermal_diffusivity_mm2_per_s": 1.0, "isochoric_heat_capacity_MJ_per_m3_K": 0.89, "heat_carriers": {"median_free_path_nm": 19, "median_speed_km_per_s": 1.4, "median_lifetime_ps": 11, "percent_of_heat_capacity_that_carries_half_the_heat": 1.3}, "frequency_below_which_heat_is_carried_cm-1": {"50%": 25, "90%": 63}, "percent_of_heat_by_frequency_cm-1": {"0 to 10": 14, "10 to 20": 24, "20 to 30": 20, "30 to 40": 13, "40 to 50": 9, "50 to 60": 9, "60 to 70": 5, "70 to 80": 3, "over 80": 4}, "percent_of_heat_by_branch": {"1": 14, "2": 35, "3": 25, "4": 5, "5": 6, "6": 3, "7 to 15": 13}, "modes_that_carry_the_most_heat": [{"branch": 2, "at": "q = (1/15, 0, 0)", "equivalent_wavevectors": 6, "frequency_cm-1": 7, "speed_km_per_s": 1.6, "lifetime_ps": 160, "percent_of_heat": 3.8}, {"branch": 3, "at": "q = (0, 1/15, 1/11)", "equivalent_wavevectors": 6, "frequency_cm-1": 16, "speed_km_per_s": 2.8, "lifetime_ps": 49, "percent_of_heat": 3.0}, {"branch": 2, "at": "q = (1/15, 1/15, 0)", "equivalent_wavevectors": 6, "frequency_cm-1": 12, "speed_km_per_s": 1.6, "lifetime_ps": 160, "percent_of_heat": 2.9}, {"branch": 2, "at": "q = (1/15, 0, 1/11)", "equivalent_wavevectors": 6, "frequency_cm-1": 9, "speed_km_per_s": 1.6, "lifetime_ps": 130, "percent_of_heat": 2.7}, {"branch": 3, "at": "q = (1/15, 0, 0)", "equivalent_wavevectors": 6, "frequency_cm-1": 12, "speed_km_per_s": 2.8, "lifetime_ps": 37, "percent_of_heat": 2.6}, {"branch": 2, "at": "q = (0, 0, 1/11)", "equivalent_wavevectors": 2, "frequency_cm-1": 6, "speed_km_per_s": 1.5, "lifetime_ps": 260, "percent_of_heat": 2.0}, {"branch": 1, "at": "q = (0, 0, 1/11)", "equivalent_wavevectors": 2, "frequency_cm-1": 6, "speed_km_per_s": 1.5, "lifetime_ps": 260, "percent_of_heat": 2.0}, {"branch": 3, "at": "q = (1/15, 1/15, 1/11)", "equivalent_wavevectors": 12, "frequency_cm-1": 23, "speed_km_per_s": 2.6, "lifetime_ps": 19, "percent_of_heat": 1.8}], "heat_capacity_weighted_anharmonic_linewidth_percent_of_frequency": 3.1, "cubic_forces_at_classical_thermal_displacements_percent_of_harmonic": 21, "four_phonon_percent_of_heat_carrying_phonons_scattering": 11, "tunnelling_percent_of_conductivity": 7}, "structure": {"cell": {"a": 5.972, "c": 7.439}, "sites": [["Ba", "1a", 0, 0, 0], ["Ba", "2d", "1/3", "2/3", 0.304], ["Bi", "2d", "1/3", "2/3", 0.7882]], "relaxed_in": "r²SCAN+rVV10", "starting_structure": "a calculated one from the Open Quantum Materials Database"}, "ground_state": {"method": "r²SCAN+rVV10", "program": "dft", "energy_above_hull_meV_per_atom": 21, "magnetic_order": "none"}, "notes_on_the_results": {"notes": ["The conductivity would be 12% higher without four-phonon scattering, and 1% lower in the relaxation-time approximation.", "Our own correction for the longest sound waves, which phono3py's mesh samples poorly, gives 9% of the conductivity.", "The grains' walls are taken to scatter every phonon. The conductivity in grains includes 0.06 W/(m K) of tunnelling, which was calculated again with the walls' scattering added to the modes' widths.", "Tunnelling isn't calculated again for the mean values without four-phonon scattering and with one isotope of each element, but is held at 0.07 W/(m K).", "By the fitted force constants, the lowest optical mode at Γ is 50 cm⁻¹, moving the atoms mostly perpendicular to c, with 65% of its kinetic energy on Bi and 35% on Ba (35% on Ba2); and the lowest mode of the waves that double the cell, at A, is 26 cm⁻¹, moving the atoms mostly perpendicular to c, with 53% of its kinetic energy on Bi and 47% on Ba (26% on Ba2 and 21% on Ba1). Under 40 cm⁻¹ the fit can be off by tens of cm⁻¹, and can hide a weak instability. A mode can be low because its atoms are heavy, so these shares needn't show which atom is held most loosely.", "A separate calculation of its harmonic spectrum, by frozen waves, found no imaginary mode at its own wavevectors.", "The remaining notes are on the crystal's structure and ground state.", "The crystal lies 21 meV per atom above another structure of this formula, one built by analogy with a form of Ba₃P₂, in space group I-42d."]}, "run_times": {"this_property": ["Drawing of randomly displaced supercells: 1 s on 4 vCPUs (AMD EPYC).", "r²SCAN+rVV10 single point, 118 runs: from 11 s (20 atoms, 16 k-points) to 58 s (30 atoms, 36 k-points) on 16 vCPUs, summing to 50 min.", "r²SCAN DFPT permittivity and Born charges with their ground state (5 atoms, 240 k-points, 525-point k-mesh for the density and further k-points of its own for the field's response): 58 s on 16 vCPUs (Intel Xeon).", "phono3py and FourPhonon, phonon Boltzmann transport with three-phonon scattering and randomly sampled four-phonon processes, after a fit of force constants to given forces (5 atoms, 2,475 three-phonon q-points): 2.9 min on 16 vCPUs (Intel Xeon).", "Together these used 14 vCPU-hours."]}}